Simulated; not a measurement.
{"formula": "Cs2PaBr5F", "space_group": "I4mm", "property": "relaxed structure and formation energy", "method": {"name": "r²SCAN+rVV10", "program": "dft", "known_error": "On compounds of Pa to Cm in our tests, with or without rVV10, it missed over 50 measured formation enthalpies by 0.07 to 0.08 eV per atom and 147 volumes by 2.2% on average. Its competing phases and elements may have used any of our builds. Put on one zero, their energies agreed within 0.13 meV per atom in nine of ten, but about one magnetic run in fifty ended in another state."}, "notes": ["A learned potential took the relaxation's first steps, and DFT finished it. No distortion of lower symmetry was looked for, except any that an order of spins or orbitals brings, so the crystal may be unstable against one.", "The values with spin–orbit coupling rest on a further run, with no atom moved and the spins started along c. All the others leave it out. With Pa to Cm we haven't tested the coupling's effect on the formation energy against measurement, and it can differ much between functionals and between programs.", "The hull is built from a list of measured and predicted phases of these elements, in the same method. Most of those were relaxed by a learned potential and then loosely by DFT, which in a few left the potential's cell as it was.", "In our tests the cohesive energies of Th to Cm missed by up to 1 eV per atom.", "A label such as Br1 counts that element's sites, in the structure's order.", "The formation energy is relative to bcc Cs, tetragonal Pa, solid Br₂ and F₂ molecules.", "Our list of phases has no other structure of this formula, so none was compared.", "Few compounds of Pa have been made, so a missing competing phase is likelier than usual.", "A partly filled 5f shell has several states in r²SCAN, and a calculation can end in one that is up to 0.1 eV per atom above the lowest, with another gap and another ranking of the magnetic orders.", "The moments on protactinium are the spins alone, without the orbital moment, which opposes the spin and is usually as large or larger. The real moments on protactinium, and their order, may be quite different, or they may vanish.", "Protactinium has no stable isotope, so this crystal is radioactive.", "With spin–orbit coupling a gap in r²SCAN+rVV10 is usually too narrow, so it needn't be nearer the real one than the gap without.", "r²SCAN+rVV10 can choose the wrong magnetic order, or give one to a crystal that really has none."], "caution": "Some of these results are doubtful; see the notes after them.", "values": {"formation_energy_eV_per_atom": -2.24, "energy_above_hull_meV_per_atom": 39, "cohesive_energy_eV_per_atom": 4.1, "band_gap_eV": 1.25, "gap_is_direct": true, "least_direct_gap_eV": 1.25, "density_g_per_cm3": 4.64, "volume_Å3_per_atom": 36.37, "magnetic_order": "ferromagnetic", "kind_of_order_is_decided_in_this_method": false, "net_moment_μB_per_formula_unit": 1.0, "formation_energy_with_spin_orbit_eV_per_atom": -2.238, "band_gap_with_spin_orbit_eV": 1.0, "dimensions_of_bonding": 3, "is_polar": true, "nearest_neighbours_Å": {"Pa–F": 2.08, "Pa–Br": 2.79, "Cs–Br": 3.83}, "neighbours": {"Cs": "10 Br (4 at 3.83, 4 at 3.84 and 2 at 3.94 Å)", "Pa": "1 F at 2.08 Å and 5 Br (1 at 2.79 and 4 at 2.82 Å) [PaFBr₅ octahedron]", "Br1": "1 Pa at 2.79 Å and 4 Cs at 3.94 Å", "Br2": "1 Pa at 2.82 Å and 4 Cs (2 at 3.83 and 2 at 3.84 Å)", "F": "1 Pa at 2.08 Å"}, "shortest_distances_of_other_pairs_Å": {"Cs–F": 3.97}, "lowest_mixture_of_other_formulas": [{"formula": "Cs2PaBr6", "space_group": "Fm-3m", "share_of_atoms": 0.76, "formation_energy_eV_per_atom": -1.963, "structure_is_by_analogy": true}, {"formula": "CsPa6F25", "space_group": "P-1", "share_of_atoms": 0.142, "formation_energy_eV_per_atom": -4.119, "structure_is_by_analogy": true}, {"formula": "CsBr", "space_group": "Pm-3m", "share_of_atoms": 0.098, "formation_energy_eV_per_atom": -2.06, "structure_is_from": "the Materials Project"}], "energy_above_that_mixture_meV_per_atom": 39}, "structure": {"cell": {"a": 7.875, "c": 10.557}, "sites": [["Cs", "4b", 0, 0.5, 0], ["Pa", "2a", 0, 0, 0.245], ["Br", "2a", 0, 0, 0.5095], ["Br", "8c", 0.2534, 0.2534, 0.2509], ["F", "2a", 0, 0, 0.0477]], "relaxed_in": "r²SCAN+rVV10", "before_relaxation": {"source": "a calculated one from the Alexandria database", "space_group": "I4mm", "cell": {"a": 8.207, "c": 10.962}, "sites": [["Cs", "4b", 0, 0.5, 0], ["Pa", "2a", 0, 0, 0.2488], ["Br", "2a", 0, 0, 0.5052], ["Br", "8c", 0.2448, 0.2448, 0.2505], ["F", "2a", 0, 0, 0.0578]]}}, "notes_on_the_results": {"notes": ["Another state ties with parallel spins, which are shown by convention.", "The magnetic order is undecided, since the lowest states are too close to rank with confidence. The spins lie 7.7 Å or more apart and hardly couple, so they would be paramagnetic at all but the lowest temperatures.", "The gap depends on the order: in r²SCAN+rVV10 and on the same k-points, another state, with opposed spins and no net moment, has a gap that is 0.06 eV wider.", "The band gap is direct, at the zone-boundary point k = (0.5, 0, 0.5). Both edges of the gap belong to the majority spin. The valence bands are as high at the zone-boundary point k = (0.5, 0.5, 0.5), to within 0.01 eV. r²SCAN puts the filled 5f levels of protactinium too high and the empty ones too low, so the real gap may be much wider than r²SCAN's, as it was by 1.5 to 2 eV in our tests of three dioxides. Here k is in the reciprocal axes of the conventional cell."]}, "run_times": {"relaxation_and_ground_state": ["The learned potential PET-MAD, first guess at the structure, which DFT may not use (9 atoms): 10 s on 4 vCPUs (AMD EPYC).", "r²SCAN+rVV10 single point, 6 runs: from 11 s (9 atoms, 3×3×3 k-mesh, light settings) to 38 s (18 atoms, 16 k-points, spin-polarised, light settings) on 4 vCPUs (Intel Xeon), summing to 2.4 min.", "r²SCAN+rVV10 relaxation (9 atoms, 3×3×3 k-mesh, spin-polarised, 7 steps): 58 s on 4 vCPUs (Intel Xeon).", "r²SCAN+rVV10 relaxation, 3 runs (spin-polarised, 2 steps): from 12 s (9 atoms, 5×5×5 k-mesh) to 33 s (18 atoms, 64 k-points) on 16 vCPUs (Intel Xeon), summing to 67 s.", "r²SCAN+rVV10 single point with band energies, 2 runs (9 atoms, 128 k-points, spin-polarised): 17 s (bands at 37 k-points) and 40 s (bands at 28 k-points) on 16 vCPUs (Intel Xeon).", "r²SCAN+rVV10 single point with band energies (9 atoms, 3×3×3 k-mesh, bands at 10 k-points, spin-polarised): 31 s on 4 vCPUs (Intel Xeon).", "r²SCAN+rVV10+SOC single point with band energies, 2 runs (9 atoms, 3×3×3 k-mesh): 6 s (bands at 10 k-points) and 19 s (with a search for the band edges over many further k-points) on 16 vCPUs.", "Together these used 56 vCPU-minutes."]}}